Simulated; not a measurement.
{"material": "amorphous C₆₀B₄₀ at 2.356 g/cm³", "nominal_atomic_percent": {"B": 40.0, "C": 60.0}, "how_its_cells_were_made": "Learned potentials (NEPs) cooled 6 melts of about 100 atoms (starting temperature 3600 to 3900 K) at 8 to 34 K/ps, at the stated density. Of several coolings of each, the amorphous one of lowest energy was annealed by the learned potential PET-MAD. The amorphous ones were 6 from NEP89. VASP, in r²SCAN+rVV10 without spin, then relaxed each glass's atoms at 0 K. Springs hindered gas molecules from forming while it was hot. The density is an input. So fast a quench leaves far more dangling bonds than a real film has, and the composition may really crystallise or unmix.", "cell": "Number 1 of 6. One cell's values scatter about the glass's.", "atoms_in_the_cell": {"B": 40, "C": 60}, "structure": {"method": "A learned potential's quench, last relaxed in r²SCAN+rVV10 by our DFT code.", "cubic_cell_side_angstrom": 9.332, "positions_angstrom": {"B": [[4.41, 8.21, 9.12], [5.37, 8.61, 2.07], [3.9, 7.6, 5.81], [0.43, 1.07, 3.05], [6.41, 1.08, 6.01], [5.27, 5.53, 7.65], [0.55, 4.72, 6.2], [8.63, 3.04, 1.84], [6.26, 8.49, 7.45], [7.49, 8.4, 4.58], [8.86, 4.99, 3.74], [5.33, 0.82, 3.05], [1.78, 6.7, 1.12], [1.35, 1.59, 5.16], [4.33, 3.67, 7.29], [8.78, 5.22, 1.37], [1.67, 9.25, 8.01], [8.55, 2.78, 5.67], [6.1, 7.05, 2.68], [4.18, 0.67, 7.3], [4.19, 0.57, 1.7], [8.82, 0.31, 6.75], [4.42, 0.44, 4.53], [0.88, 3.31, 4.14], [8.06, 8.79, 1.38], [6.63, 3.82, 3.05], [4.17, 3.43, 2.67], [0.9, 1.57, 7.8], [5.64, 1.13, 9.3], [7.19, 1.65, 4.19], [9.24, 9.19, 4.82], [2.87, 6.63, 7.85], [8.54, 8.56, 9.05], [3.02, 1.58, 9.3], [3.14, 3.28, 5.65], [6.29, 5.99, 5.02], [2.7, 9.25, 3.82], [5.28, 6.52, 9.32], [5.29, 8.31, 3.76], [7.59, 6.35, 7.47]], "C": [[9.08, 4.67, 9.09], [4.81, 1.21, 5.95], [9.16, 4.07, 5.0], [2.98, 2.45, 3.17], [8.61, 6.93, 6.41], [5.0, 5.46, 0.99], [7.89, 4.97, 8.25], [7.97, 4.48, 2.48], [0.38, 6.25, 6.06], [3.85, 8.12, 4.37], [7.42, 7.57, 8.51], [4.88, 4.17, 0.42], [8.94, 3.2, 0.18], [2.86, 7.56, 1.91], [3.63, 1.04, 3.15], [6.99, 1.73, 0.41], [5.95, 4.54, 4.45], [2.75, 0.88, 7.93], [8.05, 0.42, 3.89], [5.27, 5.7, 2.35], [6.54, 7.29, 4.15], [0.21, 1.71, 6.3], [1.91, 6.14, 8.98], [7.57, 1.78, 1.83], [5.84, 3.35, 5.31], [1.26, 0.34, 4.22], [2.27, 2.76, 4.52], [4.39, 1.76, 0.63], [5.95, 6.18, 6.5], [6.48, 2.13, 2.89], [2.82, 3.94, 6.99], [7.0, 2.44, 5.55], [0.78, 2.38, 9.16], [4.51, 3.11, 1.19], [5.41, 4.09, 8.34], [8.41, 8.28, 5.85], [5.02, 4.63, 3.27], [6.95, 3.89, 8.4], [0.23, 9.21, 8.1], [0.59, 6.15, 1.9], [1.55, 4.39, 7.35], [1.59, 6.78, 5.46], [4.39, 6.91, 8.07], [5.15, 7.45, 6.8], [1.14, 5.08, 8.58], [0.57, 2.72, 2.72], [1.83, 2.48, 2.11], [6.52, 7.35, 0.24], [1.85, 2.2, 0.71], [6.75, 7.96, 1.49], [2.73, 7.56, 3.34], [7.27, 9.23, 6.5], [1.65, 6.81, 4.03], [8.45, 0.53, 2.41], [0.59, 6.14, 3.3], [3.88, 8.38, 1.24], [7.58, 2.81, 9.06], [4.64, 2.78, 5.77], [2.62, 7.06, 6.37], [5.21, 0.0, 8.32]]}}, "density": {"method": "It's an input.", "g_per_cm3": 2.36}, "pressure": {"method": "The static pressure at that density, in r²SCAN+rVV10 by our DFT code.", "known_error": "It was within 1.5 GPa of VASP's in 19 films. It depends on the quench, and isn't a prediction of a deposited film's stress.", "gpa": -0.1}, "thermal_conductivity": {"method": "Calculated by the harmonic theory of Allen and Feldman, in r²SCAN+rVV10 without spin, by our plane-wave PAW DFT code. That relaxed the cell's atoms again at its volume, to 0.003 eV/Å, and found its force constants by perturbation theory, at 500 eV and the k-point (¼, ¼, ¼). They were interpolated to 4×4×4 wavevectors. The long-ranged forces of the Born charges are left out in this cell, where the filled and empty levels at that k-point, which may be a defect's, lie within 0.5 eV, and the levels there are smeared by 0.05 eV. A mode's diffusivity sums its couplings to the others by the heat flux, and we gave that sum's delta function a Gaussian's standard deviation of 2.4 meV, which is four spacings of the lower half of the modes. The modes have Bose–Einstein statistics, and the structure is frozen at every temperature. Anharmonicity, the long free paths of sound waves, any electrons' heat and a film's interfaces are left out.", "known_error": "It failed its check, and can read far too low. For 17 films of silicon nitride, silicon and carbon at room temperature, it gave a median 0.7 of the measured value, and 0.4 to 1.0 for eight in ten. It told them apart no better than one constant does. Hydrogenated silicon came out at a third of the measured value, and a bulk diamond-like carbon at under a tenth. Three carbon films read 0.8 to 1.5 at room temperature, and 0.4 to 0.9 at 100 K.", "cautions": ["Some of these results are doubtful; see the notes after them."], "at_300_k_w_per_m_k": 1.77, "along_x_y_and_z_at_300_k_w_per_m_k": [1.8, 1.54, 1.98], "by_temperature_w_per_m_k": {"100 K": 0.449, "150 K": 0.825, "200 K": 1.19, "250 K": 1.51, "300 K": 1.77, "400 K": 2.15, "500 K": 2.39, "600 K": 2.54}, "notes_on_the_results": {"cautions": ["In this cell, halving or doubling the Gaussian changes the value at 100 K by 25%."]}}, "run_times": ["r²SCAN+rVV10 relaxation, perturbation theory and Allen–Feldman sums in our DFT code (100 atoms): 376 s on 16 vCPUs (AMD EPYC)."]}